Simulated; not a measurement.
{"fragment": "O2", "formula": "O2", "covered_by": "dmbd*, 2 in the cell, or 1.3 a nm²", "abbreviations": {"dmbd": "2,3-dimethylbutadiene, C6H10"}, "face": "Ru(0001)", "about": "Part of a network of reactions for the thermal atomic layer deposition of Ru on itself. The slab was cut from the crystal at rev-vdW-DF2's lattice (a = 2.711, c = 4.276 Å), and is 6.4 Å thick, with its lowest 50% of atoms held. In rev-vdW-DF2's tests of this slab with Cl, CO and an adatom, a finer k-mesh than the energies' moved an energy of adsorption by up to 0.01 eV (0.5%), a wider cell (where the site was the same) by 0.01 eV (0.6%), and more held layers by 0.07 eV (3.3%), where the percentages are of those energies' mean size.", "method": "Plane-wave PAW DFT in our DFT code. rev-vdW-DF2 made the structures and vibrations, from starts that learned potentials proposed, and r²SCAN+rVV10, optB88-vdW and RPBE are single points on those structures. optB88-vdW is close kin to rev-vdW-DF2, so their agreement shows little. RPBE has no dispersion, so it binds large fragments too weakly, to the slab and to each other. A star marks what is adsorbed. Energies are electronic, with no zero-point energy unless they say so. PET-MAD ran with D3 dispersion. The slab is Ru100, with its lowest 50 atoms held, in a cell of 1.59 nm² by 25 Å, with a dipole correction. Its k-mesh is 2×2 shifted for structures and 3×3 shifted for energies, which are extrapolated from a Gaussian smearing of 0.2 eV. Each energy had a search for lower electronic states. rev-vdW-DF2's also tested for a magnet, and the other methods have spin only where it found one. In a bond or a structure the slab's atoms are marked (s) and the layer's (l), and z is from the slab's highest atom under the layer alone. Atoms count as bonded within 1.22 times the sum of their covalent radii plus 0.1 Å, and hollows of different stacking aren't told apart. Wavenumbers are with the slab held still, so by the reduced mass the stretch of a bond to one of its atoms is too low, by up to about half where that atom is much the lighter. The layer is held still too, so the stretch of a heavy atom's bond to one of its light atoms can be several times too low. The layer's copies are spectators, and whatever the equation names is added to them. Every structure has that same count, which stay whole on the slab but are arranged anew, and its energy is taken against the layer alone, as its own search arranged it, which needn't be the lowest way. What is added can squeeze the spectators into the rest of a small cell, which can cost more than on a wide face at this coverage. Only a metal atom that is added, bare or in a complex, may bond to spectators, and not if one of its ligands is their like. Any other bond to one counts as another species, and so as another step. Whether such a layer would form, or last at a process's temperature, isn't tested here.", "the_layer_alone_in_rev-vdW-DF2": {"copies_by_their_bonds": {"C to 1 Ru (×2); C to 2 Ru; C to 3 Ru; H to 1 Ru (×2)": 1, "C to 1 Ru (×3); C to 3 Ru": 1}}, "known_errors": ["Against 9 binding energies of H, O and small molecules on Ru, Rh and Ir, derived from measurements, the mean absolute error was 0.33 eV (29% of the mean size) in rev-vdW-DF2, 0.49 (43%) in r²SCAN+rVV10, 0.33 (29%) in optB88-vdW and 0.29 (25%) in RPBE. In rev-vdW-DF2, all of them were too strong. RPBE's error is mostly that of NH₃ and two alkanes, which it binds too weakly or not at all. In rev-vdW-DF2, 7 differences between them of over 0.2 eV (0.61 on average) were 25% off, and 100% had the right sign. So rev-vdW-DF2 missed our pass mark (0.2 eV and 25%, with differences under 50% off and 85% right in sign). Trends between faces are barely tested. No measured case had a halogen, a precursor or a large ligand, or was on Mo or a compound.", "That check is of clean faces. Among spectators only two values were checked, water's binding among O on Ru and CO's barrier to burning among O on Rh (with 0.44 of a layer, against the measured 0.5), and the mean absolute error was 0.18 eV (20% of the mean size) in rev-vdW-DF2, 0.33 (37%) in r²SCAN+rVV10, 0.18 (21%) in optB88-vdW and 0.27 (30%) in RPBE. These are too few for a pass.", "A lower arrangement may exist. A fragment that is no step's reactant has seldom had such a start.", "Of 161 random states and tops on covered faces, a search twice as long from another seed found one lower by over 0.1 eV for 29 (18%), by 1.12 eV at most, and only a higher one for 25. It found one for 1 of the 2 that had none.", "In 14 random cases with no spin in the narrower cells, VASP's r²SCAN+rVV10 gave the saddles' heights over their two ends within 0.008 eV of this program's on average (1.0% of their mean size), and 0.04 eV at worst."], "search": "The learned potential PET-MAD relaxed 56 starts, and then 32 changes to the lowest. The starts brought the free molecule down onto the layer or into a hole in it, or took its poses from the clean face, so a lower form may lie behind a barrier. Some were set aside, as it broke up (4 starts); it bonded to a spectator (1 start). Another learned potential relaxed the lowest again. DFT relaxed 6 of the proposed structures. The given state is from one that was taken from the path of a step.", "reaction": "O2(g) → O2*", "its_energy_eV": {"covered": {"rev-vdW-DF2": -2.32, "r²SCAN+rVV10": -2.26, "optB88-vdW": -2.37, "RPBE": -1.52, "range": "0.85 eV, 40% of their mean size (0.11 eV without RPBE)", "signs": "agree"}}, "in_rev-vdW-DF2": {"bonded": "O to 1 Ru (×2)", "bonds_to_the_slab_Å": {"O1–Ru(s)": [1.96], "O2–Ru(s)": [1.96]}, "own_bonds_Å": {"O1–O2": 1.44}, "bader_charge_e": -0.87, "bader_charges_e": {"O1": -0.42, "O2": -0.45}, "work_function_eV": {"the_layer_alone": 4.05, "with_it": 4.23}, "wavenumbers_cm-1": "85 153 231 416 506 611", "to_the_nearest_spectators_Å": ["O2–H(l) 2.41", "O2–H(l) 3.03"], "structure_Å": "O1 0.00 0.00 1.84; O2 0.66 -1.28 1.82; Ru(s) -0.27 0.58 -0.01; Ru(s) 1.04 -1.72 -0.05; H(l) 2.56 -2.18 3.00; H(l) 0.06 -4.25 1.85"}, "notes": ["So that value says nothing of the layer's effect, and isn't given."], "doubts": ["Some of these results are doubtful; see the notes after them."], "notes_on_the_results": {"doubts": ["In rev-vdW-DF2 4 of 6 starts of O2* didn't stay as they were. The lowest of those became 2 O*, 3.38 eV below the given state, which may be short-lived."]}, "run_times": ["a search for a fragment's layers with the learned potential PET-MAD (212 atoms): 4,407 s on 16 vCPUs (AMD EPYC).", "anneals by molecular dynamics, and relaxations with a learned potential, and not DFT (132 atoms): 113 s on one shared H100.", "relaxations with a learned potential, and not DFT, 2 runs (132 to 134 atoms): 1 s each on one shared H100.", "rev-vdW-DF2 relaxation of a slab in our DFT code, 10 runs (132 to 134 atoms): 158 to 1,134 s each on 16 vCPUs (AMD EPYC, Intel Xeon).", "a run of our DFT code that needed more memory (132 atoms): 815 s on 16 vCPUs (AMD EPYC).", "rev-vdW-DF2 single point on a slab in our DFT code, with a search for lower electronic states (132 atoms): 463 s on 32 vCPUs (AMD EPYC).", "a search for a fragment's poses with the learned potential PET-MAD (102 atoms): 189 s on 16 vCPUs (AMD EPYC).", "a search for a fragment's poses among spectators with the learned potential PET-MAD (134 atoms): 508 s on 16 vCPUs (Intel Xeon).", "r²SCAN+rVV10 single point on a slab in our DFT code, with a search for lower electronic states, 2 runs (132 to 134 atoms): 349 to 538 s each on 16 vCPUs (AMD EPYC).", "optB88-vdW single point on a slab in our DFT code, with a search for lower electronic states, 2 runs (132 to 134 atoms): 102 to 158 s each on 16 vCPUs (AMD EPYC).", "RPBE single point on a slab in our DFT code, with a search for lower electronic states, 2 runs (132 to 134 atoms): 103 to 224 s each on 16 vCPUs (AMD EPYC, Intel Xeon).", "rev-vdW-DF2 single point on a slab in our DFT code, with a search for lower electronic states, 2 runs (132 to 134 atoms): 83 to 796 s each on 16 vCPUs (AMD EPYC).", "rev-vdW-DF2 force constants of an adsorbate by finite differences in our DFT code (134 atoms): 414 s on 16 vCPUs (AMD EPYC)."]}